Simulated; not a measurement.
{"formula": "Mo2CoB2", "space_group": "Immm", "property": "optical response and colour of a metal", "method": {"name": "r²SCAN", "program": "dft", "known_error": "In our tests on 21 metals, its reflectance near 633 nm missed the measured one by 4 percentage points in the median, but by 19 to 28 in copper, TiN and AuAl₂, and in an earlier test by 38 in VN."}, "notes": ["The spectrum is that of independent particles, without local fields or spin–orbit coupling. The free electrons' damping isn't calculated, but taken as 0.1 eV. The transitions between bands are smeared by 0.1 eV, and their lifetimes, which would smooth peaks and dips, are left out.", "A reflectance is a flat surface's at normal incidence, and the colour is that of its mirror reflection in daylight. They and ε are means over polarisations. The film is free-standing and has that mean ε, and the sunlight is AM1.5G. The sphere is far smaller than the wavelength, and a value for a range is a mean over photon energy.", "The lowest plasmon is taken as the first energy at which ε₁ rises through zero with an ε₂ under 2, or under 5 if that zero is sharp."], "values": {"unscreened_plasma_energy_of_free_electrons_eV": 4.25, "least_unscreened_plasma_energy_over_polarisations_eV": 3.65, "polarisation_of_plasmon_and_onset": "along b", "lowest_plasmon_eV": null, "interband_onset_eV": null, "reflectance_percent": {"450 nm": 53, "550 nm": 56, "633 nm": 58, "650 nm": 58}, "permittivity_at_633_nm": {"ε1": 2.2, "ε2": 27}, "interband_ε2": {"0.5 eV": 59, "0.75 eV": 51, "1 eV": 42, "1.25 eV": 33, "1.5 eV": 34, "2 eV": 26, "3 eV": 21, "5 eV": 13}, "colour_CIELAB": {"L*": 80, "a*": 0, "b*": 2, "C*": 3}, "sunlight_absorbed_by_an_opaque_piece_percent": 41, "daylight_through_a_10_nm_film_percent": 18, "width_of_hyperbolic_range_eV": 0.0, "absorption_of_a_small_sphere_in_water_um2_per_um3": {"400 to 700 nm": 11, "700 to 1350 nm": 3.8}, "mean_interband_ε2_from_800_to_2500_nm": 43}, "structure": {"cell": {"a": 3.155, "b": 4.538, "c": 7.078}, "sites": [["Mo", "4i", 0, 0, 0.2994], ["Co", "2b", 0, 0.5, 0.5], ["B", "4g", 0, 0.2942, 0]], "relaxed_in": "r²SCAN", "starting_structure": "a calculated one from the Materials Project"}, "ground_state": {"method": "r²SCAN", "program": "dft", "energy_above_hull_meV_per_atom": 0, "magnetic_order": "none"}, "notes_on_the_results": {"notes": ["The free electrons' plasma energy is 4.25 eV (4.1 along a, 4.9 along b and 3.6 along c). The plasmon is given for light polarised along b, where the crystal conducts best. That polarisation's ε₁ first rises through zero at 1.10 eV, but with an ε₂ of 41 that is too damped to count as a plasmon. That polarisation has no plasmon up to 24 eV.", "For light polarised along b, the ε₂ of the transitions between bands is already over 1 at 0.3 eV, the lowest energy that is looked at, so no onset is given.", "At 633 nm, by axis, ε is 9.5 + 25i along a, −5.9 + 30i along b and 3.1 + 26i along c. Depending on the polarisation, it reflects 53% along a, 64% along b and 56% along c, a contrast of 10 points by the unrounded values.", "The absorption of a small sphere of it in water has no strong, clear peak between 0.5 and 5 eV, but rises to 41 μm² per μm³ by 5 eV. The sphere's plasmon needs ε₁ near −3.5 and a small ε₂.", "From 1.52 eV to 3.03 eV, ε₁ is negative for one polarisation and positive for another, and that is the widest of several such stretches. But to count as hyperbolic it has to be larger in size than ε₂ in both, and no such range is 0.05 eV wide. Within that stretch it comes nearest at 2.44 eV, where ε is 13 + 24i along a, −6.1 + 20i along b and 2.3 + 21i along c."]}, "run_times": {"this_property": ["r²SCAN single point with independent-particle optics (5 atoms, 1,080 k-points, 33 empty bands): 11 min on 4 vCPUs (AMD EPYC)."]}}